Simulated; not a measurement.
{"formula": "TiCo2Ga5", "space_group": "I4/mmm", "property": "plasma frequency and Fermi velocity", "method": {"name": "r²SCAN", "program": "The DFT code and BoltzTraP2 26.3.1", "known_error": "In our tests on 28 metals, its plasma frequencies missed the measured ones by 13% in the median and were mostly too high, most of all in the magnets Fe and FeSn, at 1.7 and 2.6 times the measured."}, "notes": ["BoltzTraP2 interpolated the bands from 525 irreducible k-points. The sums over the Fermi surface are at 300 K, without spin–orbit coupling. The plasma frequency is Drude's, unscreened. All electrons are taken to have one mean free path λ, which isn't calculated. Correlations that make electrons heavier are left out.", "These are the figures of the magnetic order that is given, and can change much with that order.", "The remaining notes are on the crystal's structure and ground state.", "r²SCAN puts the magnetic metals Cr, Fe and Co too low in energy beside many of their compounds, so one that has been made can seem unstable, most of all where that element is among its competing phases."], "caution": "The crystal's structure or ground state is in some doubt; see the notes after the results.", "structure": {"cell": {"a": 3.859, "c": 14.589}, "sites": [["Ti", "2a", 0, 0, 0], ["Co", "4e", 0, 0, 0.2397], ["Ga", "2b", 0, 0, 0.5], ["Ga", "8g", 0, 0.5, 0.1447]], "relaxed_in": "r²SCAN", "starting_structure": "a guess, made by putting other elements into a known structure and scaling its cell"}, "values": {"plasma_frequency_eV": 3.01, "rms_fermi_velocity_1e5_m_per_s": 3.16, "resistivity_times_mean_free_path_1e-16_ohm_m2": 19.2, "lowest_plasma_frequency_eV": 2.41, "highest_plasma_frequency_eV": 3.27, "resistivity_times_mean_free_path_along_best_axis_1e-16_ohm_m2": 16.4, "resistivity_times_mean_free_path_along_worst_axis_1e-16_ohm_m2": 29.5, "spin_polarisation_of_current_percent": -8}, "ground_state": {"method": "r²SCAN", "program": "dft", "energy_above_hull_meV_per_atom": 46, "magnetic_order": "ferromagnetic", "kind_of_order_is_decided_in_this_method": false}, "notes_on_the_results": {"notes": ["The plasma frequency is 3.27 eV in the ab plane and 2.41 along c, with a root mean square of 3.01.", "The resistivity times λ is 16.4 × 10⁻¹⁶ Ω m² in the ab plane and 29.5 along c, with a harmonic mean of 19.2.", "The mean plasma frequency is 2.04 eV for the majority spin and 2.22 eV for the minority spin, which add in squares. In these sums the two spins have 0.29 and 0.18 states per eV and atom, with root-mean-square velocities of 2.73 and 3.75 × 10⁵ m/s. With one relaxation time, the current's spin polarisation is 8%, in favour of the minority spin.", "The remaining notes are on the crystal's structure and ground state.", "The magnetic order is undecided, since the lowest states are too close to rank with confidence. DFT often gives a metal weak moments that the real one lacks, so this one's may not be real."]}, "run_times": {"this_property": ["r²SCAN single point with band energies, 5 runs (8 atoms, 800 k-points, spin-polarised): from 12 s (bands at 87 k-points) to 21 s (bands at 320 k-points) on 16 vCPUs (AMD EPYC), summing to 93 s.", "BoltzTraP2, band interpolation and Boltzmann transport, 3 runs (8 atoms, 11 bands): from 5 s (87 irreducible k-points) to 8 s (525 irreducible k-points) on 4 vCPUs (AMD EPYC), summing to 18 s.", "Together these used 26 vCPU-minutes."]}}